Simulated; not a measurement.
{"formula": "Ba2MgPt4Zn3", "space_group": "P-4m2", "property": "optical response and colour of a metal", "method": {"name": "r²SCAN", "program": "dft", "known_error": "In our tests on 21 metals, its reflectance near 633 nm missed the measured one by 4 percentage points in the median, but by 19 to 28 in copper, TiN and AuAl₂, and in an earlier test by 38 in VN."}, "notes": ["The spectrum is that of independent particles, without local fields or spin–orbit coupling. The free electrons' damping isn't calculated, but taken as 0.1 eV. The transitions between bands are smeared by 0.1 eV, and their lifetimes, which would smooth peaks and dips, are left out.", "A reflectance is a flat surface's at normal incidence, and the colour is that of its mirror reflection in daylight. They and ε are means over polarisations. The film is free-standing and has that mean ε, and the sunlight is AM1.5G. The sphere is far smaller than the wavelength, and a value for a range is a mean over photon energy. The dip is the lowest clear local minimum from 390 to 750 nm, and its place is only rough.", "The lowest plasmon is taken as the first energy at which ε₁ rises through zero with an ε₂ under 2, or under 5 if that zero is sharp. The strongest peak of energy loss can lie far higher. Over 8 eV ε₁ often grazes zero, so the plasmon can be many eV wide, and another zero could have counted. Its energy hasn't been tested against measurement."], "structure": {"cell": {"a": 4.387, "c": 10.904}, "sites": [["Ba", "2g", 0, 0.5, 0.2608], ["Mg", "1a", 0, 0, 0], ["Pt", "1c", 0.5, 0.5, 0.5], ["Pt", "1d", 0, 0, 0.5], ["Pt", "2g", 0, 0.5, 0.8626], ["Zn", "1b", 0.5, 0.5, 0], ["Zn", "2g", 0, 0.5, 0.6217]], "relaxed_in": "r²SCAN", "starting_structure": "a calculated one from the Alexandria database"}, "values": {"unscreened_plasma_energy_of_free_electrons_eV": 3.74, "least_unscreened_plasma_energy_over_polarisations_eV": 3.13, "polarisation_of_plasmon_and_onset": "across c", "lowest_plasmon_eV": 11.19, "interband_onset_eV": null, "reflectance_percent": {"450 nm": 44, "550 nm": 54, "633 nm": 59, "650 nm": 59}, "permittivity_at_633_nm": {"ε1": -5.1, "ε2": 15}, "dip_in_reflectance": {"wavelength_nm": 480, "reflectance_percent": 40}, "interband_ε2": {"0.5 eV": 49, "0.75 eV": 44, "1 eV": 37, "1.25 eV": 29, "1.5 eV": 22, "2 eV": 15, "3 eV": 12, "5 eV": 4.5}, "plasmonic_quality_−ε1/ε2_at_633_nm": 0.33, "colour_CIELAB": {"L*": 78, "a*": 5, "b*": 10, "C*": 11}, "sunlight_absorbed_by_an_opaque_piece_percent": 41, "daylight_through_a_10_nm_film_percent": 36, "width_of_hyperbolic_range_eV": 0.0, "absorption_of_a_small_sphere_in_water_um2_per_um3": {"400 to 700 nm": 22, "700 to 1350 nm": 5.9}, "mean_interband_ε2_from_800_to_2500_nm": 35}, "ground_state": {"method": "r²SCAN", "program": "dft", "energy_above_hull_meV_per_atom": 41, "magnetic_order": "none"}, "notes_on_the_results": {"notes": ["The free electrons' plasma energy is 3.74 eV (4.0 across c and 3.1 along c). The plasmon is given for light polarised across c, where the crystal conducts best. That polarisation's ε₁ first rises through zero at 2.46 eV, but with an ε₂ of 11 that is too damped to count as a plasmon. The lowest zero that is sharp, or has little loss, is the plasmon at 11.19 eV.", "Up to 8 eV, the mean ε₂ of the transitions between bands has a local peak of 12 at 2.9 eV. For light polarised across c, the ε₂ of the transitions between bands is already over 1 at 0.3 eV, the lowest energy that is looked at, so no onset is given. A clear window, in which it stays under 1 just above the plasmon, is looked for only where the plasmon lies under 5 eV.", "At 633 nm, by axis, ε is −2.2 + 18i across c and −11 + 10i along c. Depending on the polarisation, it reflects 54% across c and 70% along c, a contrast of 15 points by the unrounded values.", "Between 0.5 and 5 eV, a small sphere of it in water absorbs with its most prominent peak at 2.39 eV, where its cross-section for each volume is 30 μm² per μm³ and ε is −2.8 + 5.7i for the polarisation that absorbs most. By 5 eV that cross-section has risen further, to 112. The sphere's plasmon needs ε₁ near −3.5 and a small ε₂.", "From 3.22 eV to 4.19 eV, ε₁ is negative for one polarisation and positive for another, and that is the widest of several such stretches. But to count as hyperbolic it has to be larger in size than ε₂ in both, and no such range is 0.05 eV wide. Within that stretch it comes nearest at 3.56 eV, where ε is −2.1 + 8.9i across c and 1.7 + 6.9i along c."]}, "run_times": {"this_property": ["r²SCAN single point with independent-particle optics (10 atoms, 294 k-points, 147-point k-mesh for the optics, 161 bands, k·p interpolation between the k-points): 1.7 min on 4 vCPUs (AMD EPYC)."]}}